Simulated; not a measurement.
{"formula": "TiNb2Sn", "space_group": "P4_2/mmc", "property": "relaxed structure and formation energy", "method": {"name": "r²SCAN", "program": "dft", "known_error": "On alloys and other crystals with few anions or none in our tests, it missed measured formation enthalpies by 0.05 eV per atom and volumes by 1.5% on average. Its competing phases and elements may have used any of our builds. Put on one zero, their energies agreed within 0.13 meV per atom in nine of ten, but about one magnetic run in fifty ended in another state."}, "notes": ["A learned potential took the relaxation's first steps, and DFT finished it. No distortion of lower symmetry was looked for, except any that an order of spins or orbitals brings, so the crystal may be unstable against one.", "The values with spin–orbit coupling rest on a further run, with no atom moved and the spins started along c. All the others leave it out.", "The hull is built from a list of measured and predicted phases of these elements, in the same method. Most of those were relaxed by a learned potential and then loosely by DFT, which in a few left the potential's cell as it was.", "In our tests the cohesive energies of 22 transition metals missed by 0.4 eV per atom on average, and a compound carries its elements' errors in proportion.", "The states at the Fermi level are averaged over about 0.1 eV.", "The formation energy is relative to ω-Ti (lower in r²SCAN than its usual form), bcc Nb and grey Sn.", "r²SCAN puts grey tin, the reference for Sn, about 0.1 eV per atom too far below white tin, the metal (against the real difference in Mehl et al., arXiv:2010.07168). So a metal's formation energy can be about 0.1 eV too high for each Sn atom, as our fit to measured intermetallics also finds, with a wide scatter. That changes its energy above the hull only where elemental Sn is a competing phase.", "r²SCAN can give a metal moments that are too large, or that the real one lacks, and can choose the wrong order."], "values": {"formation_energy_eV_per_atom": -0.248, "energy_above_hull_meV_per_atom": 44, "cohesive_energy_eV_per_atom": 5.45, "band_gap_eV": 0.0, "states_at_fermi_level_per_eV_per_atom": 1.15, "unenhanced_sommerfeld_coefficient_mJ_per_K2_per_mol_of_atoms": 2.72, "density_g_per_cm3": 7.92, "volume_Å3_per_atom": 18.47, "magnetic_order": "ferromagnetic", "kind_of_order_is_decided_in_this_method": true, "net_moment_μB_per_formula_unit": 1.29, "formation_energy_with_spin_orbit_eV_per_atom": -0.248, "band_gap_with_spin_orbit_eV": 0.0, "states_at_fermi_level_with_spin_orbit_per_eV_per_atom": 1.16, "dimensions_of_bonding": 3, "is_polar": false, "nearest_neighbours_Å": {"Nb–Nb": 2.63, "Ti–Ti": 2.67, "Nb–Sn": 2.94}, "neighbours": {"Ti": "2 Ti at 2.67 Å (180° apart), 4 Sn at 2.95 Å and 8 Nb at 3.23 Å", "Nb": "6 Nb (1 at 2.63, 1 at 2.64 and 4 at 3.25 Å), 4 Sn (2 at 2.94 and 2 at 2.97 Å) and 4 Ti at 3.23 Å", "Sn": "8 Nb (4 at 2.94 and 4 at 2.97 Å) and 4 Ti at 2.95 Å [icosahedron]"}, "lowest_mixture_of_other_formulas": [{"formula": "Nb3Sn", "space_group": "Pm-3n", "share_of_atoms": 0.5, "formation_energy_eV_per_atom": -0.226, "structure_is_from": "the Materials Project"}, {"formula": "Ti2NbSn", "space_group": "Cmcm", "share_of_atoms": 0.5, "formation_energy_eV_per_atom": -0.358, "structure_is_from": "OQMD"}], "energy_above_that_mixture_meV_per_atom": 44}, "structure": {"cell": {"a": 5.265, "c": 5.332}, "sites": [["Ti", "2e", 0, 0, 0.25], ["Nb", "4k", 0.2496, 0.5, 0.5], ["Sn", "2c", 0, 0.5, 0]], "relaxed_in": "r²SCAN", "before_relaxation": {"source": "a calculated one from the Open Quantum Materials Database", "space_group": "P4_2/mmc", "cell": {"a": 5.287, "c": 5.302}, "sites": [["Ti", "2e", 0, 0, 0.25], ["Nb", "4k", 0.2482, 0.5, 0.5], ["Sn", "2c", 0, 0.5, 0]]}}, "notes_on_the_results": {"notes": ["Another structure of this formula, one from OQMD in space group Ama2, lies 6 meV per atom below the crystal. That structure has a formation energy of −0.254 eV per atom and 18.4 Å³ per atom, and is listed with 8 atoms in its primitive cell. On its own mesh of k-points, that structure's gap is zero in r²SCAN."]}, "run_times": {"relaxation_and_ground_state": ["The learned potential PET-MAD, first guess at the structure, which DFT may not use (8 atoms): 13 s on 4 vCPUs (AMD EPYC).", "r²SCAN single point, 7 runs: from 10 s (8 atoms, 54 k-points, spin-polarised) to 42 s (8 atoms, 588 k-points, spin-polarised) on 4 vCPUs (AMD EPYC), summing to 2.9 min.", "r²SCAN single point, 9 runs (spin-polarised): from 12 s (16 atoms, 144 k-points, light settings) to 74 s (32 atoms, 192 k-points) on 16 vCPUs (AMD EPYC), summing to 4.7 min.", "r²SCAN relaxation, 5 runs (spin-polarised): from 11 s (8 atoms, 250 k-points, 5 steps) to 1.8 min (32 atoms, 192 k-points, 4 steps) on 16 vCPUs (AMD EPYC), summing to 5.2 min.", "r²SCAN single point, 2 runs (spin-polarised, light settings): 1.7 min (8 atoms, 288 k-points) and 1.8 min (16 atoms, 144 k-points) on 4 vCPUs (AMD EPYC).", "r²SCAN single point (16 atoms, 144 k-points, spin-polarised, light settings): 28 s on 16 vCPUs (AMD EPYC).", "r²SCAN single point with band energies (8 atoms, 768 k-points, bands at 157 k-points, spin-polarised): 18 s on 16 vCPUs (AMD EPYC).", "r²SCAN single point with density of states (8 atoms, 128 k-points, 1,024-point k-mesh for the density of states, spin-polarised): 15 s on 16 vCPUs (AMD EPYC).", "r²SCAN+SOC single point with density of states (8 atoms, 128 k-points, 1,024-point k-mesh for the density of states): 25 s on 16 vCPUs (AMD EPYC).", "Together these used 3.5 vCPU-hours."]}}